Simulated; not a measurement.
{"formula": "K4Re2OCl10", "space_group": "I4/mmm", "property": "electric field gradients and quadrupole couplings", "method": {"name": "r²SCAN+rVV10", "program": "dft", "known_error": "In our tests on 74 crystals, none a known magnet or with a U, 83 quadrupole couplings lay typically 10% from the measured ones, but small ones can be far off, and in four salts with nearly degenerate d orbitals Fe's Mössbauer splittings were mostly 1.6 to 3 times too large."}, "notes": ["The gradients are for atoms at rest. Vzz is the tensor's principal value of largest size. A coupling is the size of eQVzz/h, for the isotope's tabulated quadrupole moment Q (Stone, IAEA, INDC(NDS)-0833, 2021). A site's number counts its element's sites in the structure's order. The gradients are calculated with harder PAW data than usual, which can change the gradients at elements other than Re by about a tenth.", "Spin–orbit coupling is left out, which can move the gradients at and beside Re. In our tests it moved some heavy elements' by next to nothing, and Bi's in Bi₂Se₃ by over half.", "The gradients are those of the magnetic state, whose order, uneven filling of the orbitals or slight distortion can give a site a gradient or an asymmetry that the structure's symmetry forbids. Where it makes a site's atoms differ, the largest is given. An NQR line leaves out the hyperfine field of that order, which would split it.", "The remaining notes are on the crystal's structure and ground state.", "Without a U, the gap in r²SCAN+rVV10 of a compound with moments on an open d shell can be several times too narrow.", "With spin–orbit coupling a gap in r²SCAN+rVV10 is usually too narrow, so it needn't be nearer the real one than the gap without.", "The magnetic orders were compared without spin–orbit coupling, which is strong on Re, and can change which is lowest.", "r²SCAN+rVV10 can choose the wrong magnetic order, or give one to a crystal that really has none."], "caution": "Some of these results are doubtful; see the notes after them.", "values": {"sites": {"K1": {"Vzz_1e21_V_per_m2": -0.39, "asymmetry": 0.82, "isotope": "39K", "quadrupole_coupling_size_MHz": 0.567, "highest_NQR_line_MHz": 0.314}, "K2": {"Vzz_1e21_V_per_m2": 0.39, "asymmetry": 0.01, "isotope": "39K", "quadrupole_coupling_size_MHz": 0.563, "highest_NQR_line_MHz": 0.281}, "Re": {"Vzz_1e21_V_per_m2": -27.5, "asymmetry": 0.0, "Vzz_axis": "along c (towards a neighbouring O)", "isotope": "187Re", "quadrupole_coupling_size_MHz": 1290, "highest_NQR_line_MHz": 387}, "O": {"Vzz_1e21_V_per_m2": 4.12, "asymmetry": 0.02, "isotope": "17O", "quadrupole_coupling_size_MHz": 2.55, "highest_NQR_line_MHz": 0.764}, "Cl1": {"Vzz_1e21_V_per_m2": 11.4, "asymmetry": 0.0, "isotope": "35Cl", "quadrupole_coupling_size_MHz": 22.6, "highest_NQR_line_MHz": 11.3}, "Cl2": {"Vzz_1e21_V_per_m2": 14.0, "asymmetry": 0.18, "isotope": "35Cl", "quadrupole_coupling_size_MHz": 27.6, "highest_NQR_line_MHz": 13.9}}}, "structure": {"cell": {"a": 6.945, "c": 17.648}, "sites": [["K", "4c", 0, 0.5, 0], ["K", "4d", 0, 0.5, 0.25], ["Re", "4e", 0, 0, 0.1063], ["O", "2a", 0, 0, 0], ["Cl", "4e", 0, 0, 0.2422], ["Cl", "16m", 0.2424, 0.2424, 0.112]], "relaxed_in": "r²SCAN+rVV10", "starting_structure": "a calculated one from the Materials Project"}, "ground_state": {"method": "r²SCAN+rVV10", "program": "dft", "energy_above_hull_meV_per_atom": 16, "magnetic_order": "antiferromagnetic"}, "notes_on_the_results": {"notes": ["By Löwdin's projections, Re's d orbitals hold 5.29 electrons, and dxy + dx²−y² − (dxz + dyz)/2 − dz² is −0.03, with z along the axis of Vzz. These counts move charge from anions to cations, so they compare only between sites with like neighbours, and to about 0.03 electron. A positive imbalance makes Vzz more positive, but uneven p orbitals, which aren't counted, often outweigh it.", "Where the asymmetry is near 1, Vzz's sign and axis say little.", "The remaining notes are on the crystal's structure and ground state.", "The ground state's band edges weren't searched for again with spin–orbit coupling, so its gap with that may be too wide."]}, "run_times": {"this_property": ["r²SCAN+rVV10 single point with electric field gradients (34 atoms, 60 k-points, spin-polarised, 800 eV cutoff): 2.1 min on 16 vCPUs (AMD EPYC).", "r²SCAN+rVV10 single point (34 atoms, 60 k-points, spin-polarised): 95 s on 16 vCPUs (AMD EPYC).", "Together these used 60 vCPU-minutes."]}}